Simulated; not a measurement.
{"formula": "C11H7Cl3N2O", "space_group": "P-1", "property": "relaxed structure and formation energy", "method": {"name": "r²SCAN+rVV10", "program": "dft", "known_error": "On molecular and organic crystals with hydrogen in our tests, none with a Hubbard U, it put 14 formation energies 0.1 eV per atom below their measured enthalpies, and made volumes 5% too small, on average. Its competing phases and elements may have used any of our builds. Put on one zero, their energies agreed within 0.13 meV per atom in nine of ten, but about one magnetic run in fifty ended in another state."}, "notes": ["The hull is built from a list of measured and predicted phases of these elements, in the same method. Most of those were relaxed by a learned potential and then loosely by DFT, which in a few left the potential's cell as it was.", "The formation energy leaves out zero-point energy, which matters with so much hydrogen, and in our tests those of compounds rich in N–H bonds lay 0.06 to 0.19 eV per atom below their measured enthalpies.", "The cohesive energy is relative to free atoms, and not to free molecules.", "An organic compound can lie far above the hull and still keep, since its bonds change only over high barriers.", "The groups are judged by their atoms' distances, and leave out bonds to metals.", "A label such as C1 counts that element's sites, in the structure's order.", "The formation energy is relative to graphite, H₂ molecules, O₂ molecules, N₂ molecules and Cl₂ molecules.", "Our list of phases has no other structure of this formula, so none was compared.", "In a crystal of molecules, the gap in r²SCAN+rVV10 was typically 35 to 45% narrower than by G₀W₀ in our tests."], "values": {"formation_energy_eV_per_atom": -0.087, "energy_above_hull_meV_per_atom": 330, "cohesive_energy_eV_per_atom": 4.98, "band_gap_eV": 3.55, "gap_is_direct": false, "least_direct_gap_eV": 3.67, "density_g_per_cm3": 1.7, "volume_Å3_per_atom": 11.75, "magnetic_order": "none", "covalent_groups_of_non_metals_per_formula_unit": {"C11H7Cl3N2O": 1}, "dimensions_of_bonding": 0, "is_polar": false, "nearest_neighbours_Å": {"H–N": 1.01, "C–H": 1.08, "C–N": 1.16, "C–O": 1.22, "C–C": 1.38, "C–Cl": 1.72}, "neighbours": {"C1 and C3": "1 H at 1.08 Å and 2 C at 1.38 to 1.39 Å (C–C–C 120°)", "C2, C4 and C6": "2 C at 1.38 to 1.40 Å (119 to 121° apart) and 1 Cl at 1.72 to 1.73 Å", "C5 and C9": "2 H at 1.08 Å (117° apart) and 2 C at 1.47 to 1.54 Å (C–C–C 61 to 62°)", "C7": "1 N at 1.16 Å and 1 C at 1.42 Å (N–C–C 176°)", "C8": "1 N at 1.39 Å and 2 C at 1.39 and 1.40 Å", "C10": "4 C (1 at 1.42, 1 at 1.50 and 2 at 1.54 Å)", "C11": "1 O at 1.22 Å, 1 N at 1.36 Å and 1 C at 1.50 Å", "H1, H2, H3, H4, H5 and H6": "1 C at 1.08 Å", "H7": "1 N at 1.01 Å, facing 1 Cl at 2.37 Å (N–H···Cl 114°)", "O": "1 C at 1.22 Å", "N1": "1 C at 1.16 Å", "N2": "1 H at 1.01 Å and 2 C at 1.36 and 1.39 Å (C–N–C 128°)", "Cl1, Cl2 and Cl3": "1 C at 1.72 to 1.73 Å"}, "lowest_mixture_of_other_formulas": [{"formula": "NH4Cl", "space_group": "P-43m", "share_of_atoms": 0.438, "formation_energy_eV_per_atom": -0.706, "structure_is_from": "the Materials Project"}, {"formula": "C", "share_of_atoms": 0.42}, {"formula": "C2Cl6", "space_group": "Pnma", "share_of_atoms": 0.069, "formation_energy_eV_per_atom": -0.301, "structure_is_from": "the Materials Project"}, {"formula": "CO2", "space_group": "Pa-3", "share_of_atoms": 0.062, "formation_energy_eV_per_atom": -1.384, "structure_is_from": "the Materials Project"}, {"formula": "N2", "space_group": "P4_2/mnm", "share_of_atoms": 0.01, "formation_energy_eV_per_atom": -0.047, "structure_is_from": "the Materials Project"}], "energy_above_that_mixture_meV_per_atom": 330}, "measured": ["Measured at 294 K: a = 6.007 Å, b = 7.420 Å, c = 14.047 Å, α = 77.53°, β = 86.96° and γ = 84.48° (Liu et al., Acta Crystallographica E, 2011; COD 2231118). The relaxed volume is 7.3% smaller. In the measured cell, the relaxed fractional coordinates put every atom but H within 0.12 Å of its measured place, and every H within 0.23 Å. A measured place of H is often rough, above all where it was found with X-rays, which hardly see H and put it too near the atom that it is bonded to. One C atom's nearest N in the measured crystal lies at 1.13 Å, and in the relaxed one those two lie 1.16 Å apart. Either the calculation or the measurement may be at fault, since published coordinates are often much less sure than the cell.", "Measured: volume 12.67 Å³/atom (294 K, diffraction)."], "structure": {"cell": {"a": 5.836, "b": 7.299, "c": 13.678, "alpha": 77.51, "beta": 84.45, "gamma": 83.94}, "sites": [["C", "2i", 0.0092, 0.3239, 0.1282], ["C", "2i", 0.063, -0.0004, 0.8556], ["C", "2i", 0.1168, 0.943, 0.2066], ["C", "2i", 0.1163, 0.8093, 0.8963], ["C", "2i", 0.1392, 0.3305, 0.58], ["C", "2i", 0.185, 0.2668, 0.1917], ["C", "2i", 0.215, 0.9759, 0.5888], ["C", "2i", 0.2437, 0.0755, 0.2317], ["C", "2i", 0.2988, 0.3035, 0.4934], ["C", "2i", 0.304, 0.1498, 0.5897], ["C", "2i", 0.4955, 0.8552, 0.3484], ["H", "2i", 0.0416, 0.6875, 0.4224], ["H", "2i", 0.0315, 0.5277, 0.9017], ["H", "2i", 0.1571, 0.7952, 0.2366], ["H", "2i", 0.18, 0.4259, 0.6252], ["H", "2i", 0.2249, 0.2665, 0.4316], ["H", "2i", 0.4525, 0.3785, 0.4759], ["H", "2i", 0.5068, 0.1393, 0.3025], ["O", "2i", 0.4096, 0.7102, 0.3478], ["N", "2i", 0.1539, 0.8294, 0.5901], ["N", "2i", 0.423, 0.0288, 0.2953], ["Cl", "2i", 0.2228, 0.1685, 0.8799], ["Cl", "2i", 0.331, 0.4356, 0.2251], ["Cl", "2i", 0.3306, 0.7355, 0.9776]], "relaxed_in": "r²SCAN+rVV10", "before_relaxation": {"source": "a measured one from the Crystallography Open Database", "space_group": "P-1", "cell": {"a": 6.007, "b": 7.42, "c": 14.047, "alpha": 77.53, "beta": 86.96, "gamma": 84.48}, "sites": [["C", "2i", 0.0042, 0.3156, 0.1296], ["C", "2i", 0.0613, 0.0009, 0.8578], ["C", "2i", 0.1165, 0.942, 0.203], ["C", "2i", 0.1181, 0.8143, 0.8952], ["C", "2i", 0.1497, 0.3265, 0.5817], ["C", "2i", 0.1788, 0.26, 0.1915], ["C", "2i", 0.2185, 0.9773, 0.5943], ["C", "2i", 0.2406, 0.0713, 0.2292], ["C", "2i", 0.2971, 0.2975, 0.4996], ["C", "2i", 0.309, 0.1507, 0.5938], ["C", "2i", 0.4916, 0.8549, 0.3454], ["H", "2i", 0.0084, 0.6859, 0.4229], ["H", "2i", 0.0315, 0.559, 0.8956], ["H", "2i", 0.1535, 0.8162, 0.2265], ["H", "2i", 0.1829, 0.421, 0.6156], ["H", "2i", 0.2298, 0.2674, 0.4443], ["H", "2i", 0.4212, 0.3743, 0.4828], ["H", "2i", 0.498, 0.1139, 0.2971], ["O", "2i", 0.4025, 0.7145, 0.3462], ["N", "2i", 0.1543, 0.8377, 0.5962], ["N", "2i", 0.4219, 0.0242, 0.2919], ["Cl", "2i", 0.217, 0.1672, 0.8847], ["Cl", "2i", 0.324, 0.426, 0.2257], ["Cl", "2i", 0.3351, 0.7407, 0.9744]]}}, "notes_on_the_results": {"notes": ["DFT reaches this structure both by itself and after a learned potential has taken the relaxation's first steps. No distortion of lower symmetry was looked for, except any that an order of spins or orbitals brings, so the crystal may be unstable against one.", "Its volume ends 7% smaller than in the measured structure from which it began. The calculation leaves out thermal and zero-point expansion.", "The strongest bonds, judged by their lengths, form separate C₁₁H₇ON₂Cl₃ groups, and the shortest contact between those is H–H at 2.16 Å. Between atoms other than H it is O–Cl at 2.97 Å.", "No moments survive from a start with parallel spins.", "The band gap is indirect, from Γ to the zone-boundary point k = (0.5, 0, 0). The least direct gap lies at the zone-boundary point k = (0, 0, 0.5). Here k is in the reciprocal axes of the conventional cell."]}, "run_times": {"relaxation_and_ground_state": ["The learned potential PET-MAD, first guess at the structure, which DFT may not use (48 atoms): 29 s on 4 vCPUs (AMD EPYC).", "r²SCAN+rVV10 single point, 2 runs (48 atoms, 18 k-points, spin-polarised): 14 s each on 16 vCPUs (AMD EPYC).", "r²SCAN+rVV10 relaxation, 5 runs (48 atoms): from 10 s (18 k-points, 2 steps) to 28 s (18 k-points, 13 steps) on 16 vCPUs (AMD EPYC), summing to 1.7 min.", "r²SCAN+rVV10 single point with band energies, 3 runs (48 atoms, 18 k-points): from 9 s (bands at 15 k-points) to 29 s (bands at 109 k-points) on 16 vCPUs (AMD EPYC), summing to 56 s.", "Together these used 51 vCPU-minutes."]}}